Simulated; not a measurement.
{"formula": "YOF", "space_group": "F-43m", "property": "surface energy and band edges", "of": {"face": "(2 1 1)", "terminations": ["YOF, with YOF at 1.10 Å beneath it as cut", "YOF, with YOF at 1.10 Å beneath it as cut"]}, "method": {"name": "r²SCAN on a slab", "program": "dft"}, "notes": ["The cut breaks 11.3 Y–F (2.33 Å) and 11.3 Y–O (2.33 Å) bonds per nm², for the two new faces together.", "The slab's two sides end in the same planes, but their atoms may lie differently, so its energy and stress are their means, and any pair of numbers has one for each.", "The slab is bare and stoichiometric. A learned potential (PET-OMat) chose its cut.", "The remaining notes are on the crystal's structure and ground state.", "The gap in r²SCAN is typically 20 to 30% too narrow, by our tests."], "caution": "Some of these results are doubtful; see the notes after them.", "structure": {"cell": {"a": 5.382}, "sites": [["Y", "4a", 0, 0, 0], ["O", "4c", 0.25, 0.25, 0.25], ["F", "4d", 0.75, 0.75, 0.75]], "relaxed_in": "r²SCAN", "starting_structure": "a calculated one from the Materials Project", "slab": {"atoms": 45, "thickness_A": 16.5, "surface_cell": {"a": 3.81, "b": 9.32, "gamma": 90.0}}}, "values": {"mean_surface_energy_J_per_m2": null, "ionisation_energy_eV": null, "electron_affinity_eV": null}, "ground_state": {"method": "r²SCAN", "program": "dft", "energy_above_hull_meV_per_atom": 47, "magnetic_order": "none"}, "notes_on_the_results": {"notes": ["As cut, the slab has an electric field inside, from a polar cut or from charge that passes between its sides, and it wasn't relaxed. Another termination of this face needn't have one. Such a field tilts a slab's levels, and makes its energy depend on its thickness. So its figures are unreliable, and none is given as a value.", "The remaining notes are on the crystal's structure and ground state.", "The crystal lies 47 meV per atom above another structure of this formula, a measured one (COD 2106385) in space group R-3m."], "on_the_method": {"known_error": "None applies, since it gives no value."}}, "run_times": {"this_property": ["The learned potential PET-OMat, first guess at the structure, which DFT may not use (3 atoms): 8 s on 4 vCPUs (AMD EPYC).", "The learned potential PET-OMat, screening and relaxations of candidate slabs, 5 runs (at most 128 atoms): from 19 s (1 face) to 2.5 min (7 faces) on 16 vCPUs, summing to 6.7 min.", "r²SCAN relaxation in a fixed cell, 6 runs (cell with vacuum): from 11 s (24 atoms, 15 k-points, 6 steps) to 63 s (90 atoms, 6 k-points, 7 steps) on 16 vCPUs (AMD EPYC), summing to 3.0 min.", "r²SCAN single point, 14 runs: from 6 s (3 atoms, 312 k-points) to 39 s (48 atoms, 8 k-points, cell with vacuum) on 4 vCPUs (AMD EPYC), summing to 3.9 min.", "r²SCAN single point, 16 runs: from 12 s (60 atoms, 4 k-points, cell with vacuum) to 5.4 min (84 atoms, 72 k-points, cell with vacuum) on 16 vCPUs (AMD EPYC), summing to 18 min.", "r²SCAN single point with band energies, 3 runs (cell with vacuum): from 26 s (33 atoms, 24 k-points, bands at 33 k-points) to 97 s (90 atoms, 6 k-points, bands at 17 k-points) on 16 vCPUs (AMD EPYC), summing to 3.1 min.", "r²SCAN single point with band energies, 2 runs (3 atoms, bands at 1 k-point): 4 s (5×5×5 k-mesh) and 4 s (6×6×6 k-mesh) on 4 vCPUs (AMD EPYC).", "HSE06 single point with band energies (3 atoms, 5×5×5 k-mesh, bands at 5 k-points): 7 s on 16 vCPUs (AMD EPYC).", "HSE06 single point, 3 runs (cell with vacuum): from 29 s (24 atoms, 12 k-points) to 1.8 min (48 atoms, 8 k-points) on 16 vCPUs (AMD EPYC), summing to 3.3 min.", "Together these used 9.4 vCPU-hours.", "These runs were for 7 cuts of its faces together."]}}